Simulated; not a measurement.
{"formula": "Bi2AlCrO6", "space_group": "R3", "property": "Bader charges", "method": {"name": "r²SCAN+U (U = 1 eV on Cr), with Bader's analysis of the density", "program": "our DFT code", "known_error": "In our tests on over 100 crystals, our DFT code's and VASP's mean charges of an element differed by 0.01 e in the median, and by about 0.3 e at most, in perchlorates, where our DFT code's match a calculation with all the electrons."}, "notes": ["A Bader charge is not an oxidation state: in a salt it's usually smaller, and in an alloy it also counts how the atoms share the space.", "Our own script averages the atoms' charges, and gives any maximum of the density on a bond between two like atoms of a non-metal or metalloid to those atoms.", "The values leave out spin–orbit coupling.", "The remaining notes are on the crystal's structure and ground state.", "In our tests on oxides, the gap in r²SCAN with a U missed measured ones by 0.5 eV on average, and was about as often too wide as too narrow.", "With spin–orbit coupling a gap in r²SCAN+U is usually too narrow, so it needn't be nearer the real one than the gap without.", "r²SCAN+U can choose the wrong magnetic order, or give one to a crystal that really has none."], "structure": {"cell": {"a": 5.449, "c": 13.479}, "sites": [["Bi", "3a", 0, 0, 0], ["Bi", "3a", 0, 0, 0.4988], ["Al", "3a", 0, 0, 0.2235], ["Cr", "3a", 0, 0, 0.7219], ["O", "9b", 0.1171, 0.3399, 0.2932], ["O", "9b", 0.1217, 0.7676, 0.796]], "relaxed_in": "r²SCAN+U (U = 1 eV on Cr)", "starting_structure": "a calculated one from the Alexandria database"}, "values": {"mean_charges_e": {"Bi": 1.95, "Al": 2.59, "Cr": 1.88, "O": -1.4}, "mean_basin_volumes_Å3": {"Bi": 16.8, "Al": 3.2, "Cr": 7.5, "O": 11.9}}, "ground_state": {"method": "r²SCAN+U", "program": "our DFT code", "energy_above_hull_meV_per_atom": 39, "magnetic_order": "antiferromagnetic"}, "run_times": {"this_property": ["Our DFT code, r²SCAN+U single point with Bader charges (20 atoms, 196 k-points, spin-polarised): 38 s on 16 vCPUs (AMD EPYC)."]}}